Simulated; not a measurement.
{"formula": "Zr2Au3Al2", "space_group": "C2/m", "property": "electric field gradients and quadrupole couplings", "method": {"name": "r²SCAN", "program": "dft", "known_error": "These runs use's own PAW data, which differ from the ground state's."}, "notes": ["The gradients are for atoms at rest. Vzz is the tensor's principal value of largest size. A coupling is the size of eQVzz/h, for the isotope's tabulated quadrupole moment Q (Stone, IAEA, INDC(NDS)-0833, 2021). A site's number counts its element's sites in the structure's order.", "Spin–orbit coupling is left out, which can move the gradients at and beside Au. In our tests it moved some heavy elements' by next to nothing, and Bi's in Bi₂Se₃ by over half."], "caution": "Some of these results are doubtful; see the notes after them.", "structure": {"cell": {"a": 10.065, "b": 3.994, "c": 6.953, "beta": 114.57}, "sites": [["Zr", "4i", 0.3509, 0, 0.2094], ["Au", "2a", 0, 0, 0], ["Au", "4i", 0.1203, 0, 0.445], ["Al", "4i", 0.3553, 0, 0.7898]], "relaxed_in": "r²SCAN", "starting_structure": "a calculated one from the Alexandria database"}, "values": {"sites": {"Zr": {"Vzz_1e21_V_per_m2": 0.83, "asymmetry": 0.28, "isotope": "91Zr", "quadrupole_coupling_size_MHz": 3.55, "highest_NQR_line_MHz": 1.05}, "Au1": {"Vzz_1e21_V_per_m2": -8.1, "asymmetry": 0.92, "Vzz_axis": "at 74° to its shortest bond (to Al)", "isotope": "197Au", "quadrupole_coupling_size_MHz": 107, "highest_NQR_line_MHz": 60.7}, "Au2": {"Vzz_1e21_V_per_m2": -8.78, "asymmetry": 0.69, "Vzz_axis": "at 52° to its shortest bond (to Al)", "isotope": "197Au", "quadrupole_coupling_size_MHz": 116, "highest_NQR_line_MHz": 62.5}, "Al": {"Vzz_1e21_V_per_m2": 1.1, "asymmetry": 0.74, "isotope": "27Al", "quadrupole_coupling_size_MHz": 3.92, "highest_NQR_line_MHz": 1.08}}}, "ground_state": {"method": "r²SCAN", "program": "dft", "energy_above_hull_meV_per_atom": 69, "magnetic_order": "none"}, "notes_on_the_results": {"notes": ["By Löwdin's projections in the DFT code, Au1's d orbitals hold 9.51 electrons, and dxy + dx²−y² − (dxz + dyz)/2 − dz² is −0.05, with z along the axis of Vzz; Au2's d orbitals hold 9.58 electrons, and dxy + dx²−y² − (dxz + dyz)/2 − dz² is +0.02, with z along the axis of Vzz. These counts move charge from anions to cations, so they compare only between sites with like neighbours, and to about 0.03 electron. A positive imbalance makes Vzz more positive, but uneven p orbitals, which aren't counted, often outweigh it.", "The gradient at Au1 and Au2 is less sure than the known error says. Those of linear gold(I) were 11 to 38% too small, and those of square-planar gold(III) up to 1.9 mm/s off, most of all where the measured one is near zero.", "At Zr and Al, a coarser mesh of k-points may change the gradient by up to a quarter, or by 0.04 × 10²¹ V/m² where it is small.", "Where the asymmetry is near 1, Vzz's sign and axis say little."]}, "run_times": {"this_property": ["r²SCAN single point with electric field gradients (7 atoms, 3,159 k-points): 38 s on 16 vCPUs (Intel Xeon).", "r²SCAN single point with electric field gradients on a coarser k-mesh as a check (7 atoms, 1,470 k-points): 40 s on 4 vCPUs (Intel Xeon).", "r²SCAN single point (7 atoms, 756 k-points): 13 s on 16 vCPUs (AMD EPYC).", "Together these used 16 vCPU-minutes."]}}